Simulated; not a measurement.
{"property": "XPS core-level shifts at a defect", "host": "germanium", "formula": "Ge", "space_group": "Fd-3m", "defect": "Ga on a site of Ge next to an interstitial O", "symbol": "Ga_Ge–O_i(-1)", "charge": -1, "series": ["Core-level shifts of O in germanium", "Core-level shifts of Ga in germanium", "Core-level shifts of the host's atoms around a guest on a site of Ge next to an interstitial O in germanium"], "method": "Every value is calculated by DFT, and not measured, in the plane-wave PAW program VASP 6.6.1. The cell has 216 sites, on the measured lattice (at 298 K, doi:10.1107/S0021889875010965), with one mean-value k-point, a cutoff of 410 eV, a finer grid for the density than usual and the PAW files Ga_d_GW, Ge_GW and O. The Ge that gets a hole has Ge_d_GW instead, whose d shell is in the valence, both with the hole and without, but not in the relaxation or the table of atoms. The start is the lowest state of this charge in an earlier search of many sites, shapes and spins, in r²SCAN and HSE06. Its relaxation is in the meta-GGA r²SCAN, as a closed shell. That state's bonds, charges and core levels are used to choose at most three atoms, within 5.5 Å of the defect. On that structure, r²SCAN, the screened hybrid HSE06 and the GGA PBEsol give each one's binding energy as the difference of two total energies (ΔSCF), without and with a whole core hole. Its electron leaves the cell, the valence electrons relax, and the atoms and the other core electrons are held. The hole has no spin, and there is no spin–orbit coupling. Such an energy holds a constant of the PAW file, so only its shift is given, from a reference in the same supercell. Our own code aligns each cell with the perfect one by its far atoms' core levels, and takes out the potential of a charged defect's images, as Kumagai and Oba's point charges (Phys. Rev. B 89, 195205) in the crystal's calculated static permittivity. Bader charges are from critic2, with the smooth valence density summed in the whole density's basins, so they can differ from all-electron ones. The warm-ups start from neutral atoms' density, which in a charged cell draws a harmless warning from VASP's mixer (BRMIX).", "definitions": "A positive shift is to a higher binding energy. It's that between two peaks of one sample, with one Fermi level, in the limit of few defects. A defect that moves the Fermi level also moves all the peaks together, which isn't counted. A charged defect's own potential is counted, with no screening by free carriers or by a nearby defect of the other sign. The initial-state part is from the Kohn–Sham core level in the ground state, and the screening part is the rest, which is negative where the electrons screen the hole better than at the reference. The final state is the one that an SCF with a closed shell reached, and there are no satellites, widths or intensities. Few atoms lie beside a dilute defect, so a shift doesn't show that its peak could be seen. A small v is a vacancy.", "lab_check": "This method missed its lab check, whose mark was a mean miss of 25%. On 36 shifts of a host's atom with one or two known bonds changed, r²SCAN's mean miss was 0.63 eV, or 56% of the measured shifts' mean size (59% in HSE06 and 52% in PBEsol). Of the 34 that were measured at 0.3 eV or more, it gave 33 the right sign and 1 almost no shift, but it gave the smaller shift of Si–H in silicon the wrong sign. All are lines of O, C, Si, Ge or As, so no metal's line was checked, and none was measured at a lone defect in a bulk crystal. They are of the same bond at a surface, at an interface or in a film, where its strain, screening and charge differ. Our shift was too large in 13 of the 14 where our defect was charged (mostly O–H), and too small in 15 of the 22 where it was neutral. On 6 shifts between two forms of a guest, mostly in heavily doped or implanted samples, r²SCAN's mean miss was 2.55 eV (89%), with every sign right. Most of that miss is from two shifts in SiO₂ between forms of opposite charge, which it made about 2.5 times too large.", "known_error": "In our tests in r²SCAN, a cell about twice as large moved 35 shifts at 16 charged defects by a mean 0.02 eV (1.5% of their mean size) and at most 0.08, and 12 shifts at 6 neutral ones by a mean 0.04 eV (6%) and at most 0.15, at a deep defect in silicon. A cutoff of 600 eV with harder PAW files for the light elements moved 20 shifts by a mean 0.01 eV (0.7%). Like atoms' core levels in the perfect cells differ by up to 0.04 eV, and mostly by under 0.01, so a shift of under 0.1 eV means little. Searching 61 defects again, with three times the random moves, found a lower state at 7 of their 183 stable charges (4%).", "notes": ["With one k-point, atoms that should be alike beside a deep defect in silicon can differ in their places and shifts, and the most shifted of them is the one given. This host's narrow gap probably gives it the same error."], "lines": [{"line": "O 1s", "atom": "O1", "which": "the defect's own O", "neighbours_in_r²SCAN": "2 Ge at 1.79 to 1.81 Å", "Bader_charge_in_r²SCAN_e": -1.21, "against": "the line of O_i(0) in the same crystal", "shift_eV": {"r²SCAN": -0.31, "HSE06": -0.32, "PBEsol": -0.28}, "agreement_between_methods": "The three methods agree on the sign. They span 0.04 eV, or 13% of their mean size.", "parts_in_r²SCAN_eV": {"initial_state": -0.26, "screening": -0.05}, "alignment_and_images_included_in_r²SCAN_eV": -0.15, "reference_sites_in_r²SCAN": [{"neighbours": "2 Ge at 1.79 Å", "Bader_charge_e": -1.22}]}, {"line": "Ga 2p", "atom": "Ga2", "which": "the defect's own Ga", "neighbours_in_r²SCAN": "4 Ge at 2.41 to 2.43 Å", "Bader_charge_in_r²SCAN_e": 0.31, "against": "the line of Ga_Ge(-1) in the same crystal", "shift_eV": {"r²SCAN": 0.03, "HSE06": 0.03, "PBEsol": 0.02}, "agreement_between_methods": "The three methods agree that it's within 0.1 eV of zero. They span 0.01 eV.", "parts_in_r²SCAN_eV": {"initial_state": 0.04, "screening": -0.01}, "alignment_and_images_included_in_r²SCAN_eV": 0.02, "reference_sites_in_r²SCAN": [{"neighbours": "4 Ge at 2.42 to 2.43 Å", "Bader_charge_e": 0.34}]}, {"line": "Ge 2p", "atom": "Ge4", "which": "the Ge whose bonds the defect changes most, or one of several such, which is on or near a site of its own, 1.8 Å from the nearest part of the defect", "neighbours_in_r²SCAN": "1 O at 1.81 Å, 1 Ga at 2.41 Å and 2 Ge at 2.42 Å", "Bader_charge_in_r²SCAN_e": 0.46, "against": "the line of Ge in the perfect crystal", "shift_eV": {"r²SCAN": -0.34, "HSE06": -0.36, "PBEsol": -0.32}, "agreement_between_methods": "The three methods agree on the sign. They span 0.04 eV, or 12% of their mean size.", "parts_in_r²SCAN_eV": {"initial_state": -0.57, "screening": 0.23}, "alignment_and_images_included_in_r²SCAN_eV": -0.13, "reference_sites_in_r²SCAN": [{"neighbours": "4 Ge at 2.45 Å", "Bader_charge_e": 0.0}]}], "structure_in_r²SCAN": {"shape": "One O lies between the sites, with 2 Ge at 1.79 to 1.81 Å. One Ga lies on a 4-fold site of Ge, with 4 Ge at 2.41 to 2.43 Å. Those two atoms are 3.73 Å apart. Of the host's other atoms, these have drawn apart: Ge–Ge from 2.45 to 3.30 Å.", "largest_force_eV_per_Å": 0.02, "triplet_above_the_closed_shell_at_this_structure_and_k_point_eV": 0.72, "references": {"Ga_Ge(-1)": "One Ga lies on a 4-fold site of Ge, with 4 Ge at 2.42 to 2.43 Å.", "O_i(0)": "One O lies between the sites, with 2 Ge at 1.79 Å. Of the host's other atoms, these have drawn apart: Ge–Ge from 2.45 to 3.36 Å."}, "primitive_cell_Å": ["0.0000 2.8289 -2.8289", "-2.8285 -2.8288 0.0000", "0.0000 2.8289 2.8289"], "supercell_matrix": [[3, 6, 3], [3, 0, 3], [3, 0, -3]], "nearest_image_Å": 17}, "run_times": ["r²SCAN relaxation in VASP, with core levels and a triplet's single point, 2 runs (216 to 217 atoms): 1,368 to 5,235 s each on 16 vCPUs (AMD EPYC, Intel Xeon).", "r²SCAN relaxation of the perfect cell in VASP, with core levels (216 atoms): 403 s on 16 vCPUs (AMD EPYC).", "r²SCAN relaxation in VASP, with no result: 1,777 s on 16 vCPUs (Intel Xeon).", "r²SCAN relaxation in VASP, with core levels and a triplet's single point (217 atoms): 1,812 s on 32 vCPUs (AMD EPYC).", "r²SCAN single point in VASP, and its Bader charges in critic2, 4 runs (216 to 217 atoms): 897 to 1,285 s each on 16 vCPUs (AMD EPYC, Intel Xeon).", "r²SCAN single points without a core hole and with each, in VASP, from a semilocal warm-up, 5 runs (216 to 217 atoms): 681 to 1,635 s each on 16 vCPUs (AMD EPYC, Intel Xeon).", "HSE06 single point without a core hole, in VASP, from a semilocal warm-up, 6 runs (216 to 217 atoms): 1,335 to 3,012 s each on 16 vCPUs (AMD EPYC, Intel Xeon).", "HSE06 single point with a core hole, in VASP, from a semilocal warm-up, 6 runs (216 to 217 atoms): 1,723 to 3,077 s each on 16 vCPUs (AMD EPYC).", "PBEsol single points without a core hole and with each, in VASP, from a semilocal warm-up, 5 runs (216 to 217 atoms): 379 to 1,128 s each on 16 vCPUs (AMD EPYC).", "PBEsol single point without a core hole, in VASP, from a semilocal warm-up (216 atoms): 180 s on 16 vCPUs (AMD EPYC)."]}